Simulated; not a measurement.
{"material": "amorphous Si₅₇Sc₂₃Al₁₁La₉ oxynitride with 31% N", "family": "silicate, aluminate and oxynitride glasses", "design": {"Al": 11, "Mg": 0, "Sr": 0, "La": 9, "Y": 0, "Sc": 23, "Ta": 0, "Ti": 0, "nitrogen": 31}, "nominal_atomic_percent": {"Si": 22.39, "Sc": 9.04, "Al": 4.32, "La": 3.54, "O": 41.89, "N": 18.82}, "method": "A learned potential (a NEP fitted to r²SCAN) cooled 16 melts of about 399 atoms from 3909 K at 7 K/ps in LAMMPS. Anions were kept from pairing in the melts, and any percentage of N in the name is of the anions. The densities and neighbours are the potential's, at 300 K, over the 16 that stayed amorphous. The mean coordination counts the anions around a cation, which lie within 2.4 Å of Al, 3.2 Å of La, 2.75 Å of Sc and 2.1 Å of Si, or 0.1 Å more for nitrogen. The neighbours are counted in the same way. The rest are means over small cells, which the potential quenched faster. r²SCAN in the DFT code relaxed the atoms without spin, in a cell whose volume the potential had set, and HSE06 was run on the result. A gap lies between a cell's highest filled and lowest empty levels at Γ, so tail and defect states count. The formation energy is from the elements' crystals and O₂ and N₂ molecules, with no correction. The quench is many orders of magnitude faster than any real melt's, and the glass has no hydrogen or pores, so a deposited film may be denser or lighter. This composition may crystallise, unmix or lose nitrogen when it is really melted.", "check_against_measurements": {"summary": "This method's density was compared with 56 measurements on bulk silicate, aluminate and oxynitride glasses, of which 23 were new after the potential's last refit. It was 4% low on average and 11% low at worst, in the only glass with Ta, and a change between two glasses was off by 3.7% (root mean square). Only one glass had Ti, and every one with nitrogen also had Mg, Sr, Sc, Y or La. The number density is the same quantity over the known mean mass, so it has the same errors. No deposited film was compared, and nor was any gap, formation energy or coordination number.", "properties": {"density": {"bar": "met", "least_change_taken_as_resolved": "8%"}, "number density": {"bar": "met", "least_change_taken_as_resolved": "8%"}}}, "density_g_per_cm3": {"mean": 3.35, "standard_error": 0.012}, "atoms_per_nm3": {"mean": 78.329, "standard_error": 0.278}, "mean_coordination": {"mean": 4.698, "standard_error": 0.01}, "formation_energy_ev_per_atom": {"mean": -2.569, "standard_error": 0.009}, "r2scan_gap_ev": {"mean": 3.057, "standard_error": 0.096}, "hse06_gap_ev": {"mean": 4.249, "standard_error": 0.129}, "each_glass_density_g_per_cm3": [3.411, 3.322, 3.353, 3.433, 3.236, 3.374, 3.325, 3.358, 3.304, 3.358, 3.348, 3.366, 3.294, 3.349, 3.389, 3.374], "neighbours": {"Al": {"O": {"number": 2.975, "distance_angstrom": 1.816}, "N": {"number": 1.264, "distance_angstrom": 1.887}}, "La": {"O": {"number": 5.511, "distance_angstrom": 2.598}, "N": {"number": 1.787, "distance_angstrom": 2.724}}, "Sc": {"O": {"number": 4.191, "distance_angstrom": 2.171}, "N": {"number": 1.433, "distance_angstrom": 2.261}}, "Si": {"O": {"number": 2.229, "distance_angstrom": 1.652}, "N": {"number": 1.776, "distance_angstrom": 1.723}}}, "small_cells": {"asked": 6, "relaxed": 6, "with_hse06": 6, "whose_relaxation_ended_early": 0, "with_crystalline_order": 0}, "run_times": ["a learned potential's quench at 7 K/ps in LAMMPS, 4 melts to a run, 4 runs (397 to 402 atoms): 4,803 to 4,927 s each on 4 vCPUs (AMD EPYC).", "a learned potential's quench of 6 small cells in LAMMPS (79 atoms): 211 s on 4 vCPUs (AMD EPYC).", "r²SCAN relaxation, 6 runs (79 to 81 atoms): 21 to 102 s each on 16 vCPUs (Intel Xeon).", "r²SCAN single point, 6 runs (79 to 81 atoms): 6 to 10 s each on 16 vCPUs (Intel Xeon).", "HSE06 single point, 6 runs (79 to 81 atoms): 17 to 40 s each on 16 vCPUs (Intel Xeon)."]}